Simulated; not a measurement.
{"formula": "Ni2ZrSi", "space_group": "P6_3/mmc", "property": "optical response and colour of a metal", "method": {"name": "r²SCAN", "program": "dft", "known_error": "In our tests on 21 metals, its reflectance near 633 nm missed the measured one by 4 percentage points in the median, but by 19 to 28 in copper, TiN and AuAl₂, and in an earlier test by 38 in VN."}, "notes": ["The spectrum is that of independent particles, without local fields or spin–orbit coupling. The free electrons' damping isn't calculated, but taken as 0.1 eV. The transitions between bands are smeared by 0.1 eV, and their lifetimes, which would smooth peaks and dips, are left out.", "A reflectance is a flat surface's at normal incidence, and the colour is that of its mirror reflection in daylight. They and ε are means over polarisations. The film is free-standing and has that mean ε, and the sunlight is AM1.5G. The sphere is far smaller than the wavelength, and a value for a range is a mean over photon energy. The dip is the lowest clear local minimum from 390 to 750 nm, and its place is only rough.", "These are the figures of the magnetic order that is given, and can change much with that order. The plasma energy and colour can be far off if the moments are false.", "The lowest plasmon is taken as the first energy at which ε₁ rises through zero with an ε₂ under 2, or under 5 if that zero is sharp. The strongest peak of energy loss can lie far higher. Over 8 eV ε₁ often grazes zero, so the plasmon can be many eV wide, and another zero could have counted. Its energy hasn't been tested against measurement."], "caution": "The crystal's structure or ground state is in some doubt; see the notes after the results.", "structure": {"cell": {"a": 3.948, "c": 8.135}, "sites": [["Ni", "4f", "1/3", "2/3", 0.58], ["Zr", "2c", "1/3", "2/3", 0.25], ["Si", "2a", 0, 0, 0]], "relaxed_in": "r²SCAN", "starting_structure": "a calculated one from the Alexandria database"}, "values": {"unscreened_plasma_energy_of_free_electrons_eV": 3.5, "least_unscreened_plasma_energy_over_polarisations_eV": 2.02, "polarisation_of_plasmon_and_onset": "across c", "lowest_plasmon_eV": 16.53, "interband_onset_eV": null, "reflectance_percent": {"450 nm": 43, "550 nm": 47, "633 nm": 40, "650 nm": 39}, "permittivity_at_633_nm": {"ε1": 9.2, "ε2": 13}, "dip_in_reflectance": {"wavelength_nm": 660, "reflectance_percent": 39}, "interband_ε2": {"0.5 eV": 5.3, "0.75 eV": 22, "1 eV": 34, "1.25 eV": 27, "1.5 eV": 18, "2 eV": 13, "3 eV": 17, "5 eV": 9.4}, "colour_CIELAB": {"L*": 73, "a*": -6, "b*": 2, "C*": 6}, "sunlight_absorbed_by_an_opaque_piece_percent": 50, "daylight_through_a_10_nm_film_percent": 26, "width_of_hyperbolic_range_eV": 0.13, "absorption_of_a_small_sphere_in_water_um2_per_um3": {"400 to 700 nm": 11, "700 to 1350 nm": 6.1}, "mean_interband_ε2_from_800_to_2500_nm": 23}, "ground_state": {"method": "r²SCAN", "program": "dft", "energy_above_hull_meV_per_atom": 44, "magnetic_order": "ferromagnetic", "kind_of_order_is_decided_in_this_method": false}, "notes_on_the_results": {"notes": ["The free electrons' plasma energy is 3.50 eV (4.0 across c and 2.0 along c). The plasmon is given for light polarised across c, where the crystal conducts best. That polarisation's ε₁ first rises through zero at 0.63 eV, but with an ε₂ of 19 that is too damped to count as a plasmon. The lowest zero that is sharp, or has little loss, is the plasmon at 16.53 eV.", "Up to 8 eV, the mean ε₂ of the transitions between bands has local peaks of 34 at 1.0 eV, 19 at 2.3 eV, 18 at 3.1 eV and 18 at 3.8 eV. For light polarised across c, the ε₂ of the transitions between bands is already over 1 at 0.3 eV, the lowest energy that is looked at, so no onset is given. A clear window, in which it stays under 1 just above the plasmon, is looked for only where the plasmon lies under 5 eV.", "At 633 nm, by axis, ε is 9.3 + 9.2i across c and 9.1 + 20i along c. Depending on the polarisation, it reflects 36% across c and 49% along c, a contrast of 13 points.", "Between 0.5 and 5 eV, a small sphere of it in water absorbs with its most prominent peak at 1.76 eV, where its cross-section for each volume is 11 μm² per μm³ and ε is 2.7 + 11i for the polarisation that absorbs most. By 5 eV that cross-section has risen further, to 51. The sphere's plasmon needs ε₁ near −3.5 and a small ε₂.", "From 0.41 eV to 0.54 eV the crystal is hyperbolic: ε₁ is negative for one polarisation and positive for another, and in both larger in size than ε₂. The loss matters least at 0.45 eV, where ε is −47 + 23i across c and 15 + 6.6i along c. Its lower end is set by the positive ε₁, and just beyond it ε is 6.8 + 7.6i along c. Its upper end is set by the negative ε₁, and just beyond it ε is −15 + 17i across c.", "The remaining notes are on the crystal's structure and ground state.", "The magnetic order is undecided, since the lowest states are too close to rank with confidence. DFT often gives a metal weak moments that the real one lacks, so this one's may not be real."]}, "run_times": {"this_property": ["r²SCAN single point with independent-particle optics (8 atoms, 1,014 k-points, 119 bands, k·p interpolation between the k-points, spin-polarised): 2.9 min on 4 vCPUs (AMD EPYC)."]}}